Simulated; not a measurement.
{"material": "amorphous SiO₂/largely crystalline HfO₂ with an oxide layer of 50% Ge and 50% V, at 3.6×10¹⁴ cations/cm²", "family": "thinner and thicker dipole layers between amorphous silica and largely crystalline hafnia", "design": {"dopant": "V", "codopant": "Ge", "share": 50, "cations": 4}, "added_cations_1e14_per_cm2": {"Ge": 1.81, "V": 1.81}, "method": "Learned potentials made this structure. NEP89 quenched the two films, and PET-MAD relaxed them, and then, with every mass set to 25 u, melted the middle of the stack at 5000 K, held it at 3200 K for 4.5 ps, cooled it to 1400 K in 9 ps and then to 100 K, and relaxed it. r²SCAN at 500 eV (PAW, Γ point, dipole correction) then relaxed it for up to 12 steps, towards 0.12 eV/Å. Atoms tagged 0 stayed where the potentials put them, and those tagged 2 moved as one body. The undoped stacks' and crystalline oxides' values were calculated beforehand in the DFT code, with the same PAW files. A threshold shift is the vacuum step of a blank, which is the same stack with a layer of HfO₂, less this stack's. The blank's layer has as many cations as this one. What HSE06 adds to the blank is taken from a blank with eight. No cell was tested for whether bonds still join the silica to the hafnia.", "check_against_measurements": "At this dose the method failed its check. With La, Al and Y, mean shifts from the blank were 0.165 V off, where predicting no shift gives 0.166, though the three came out in the measured order. From the stack with no layer, which wasn't the check's zero, they were 0.05 V off. The measured values were interpolated or scaled from other doses, and the other elements and quantities are unchecked at this one. No measured shift was compared for Ge. No measured shift was compared for V.", "limits": "There is no silicon channel, gate metal or fixed charge, and the layer was put at the interface by hand. The potentials have no explicit long-range electrostatics. PET-MAD's energies favour large dipoles more than r²SCAN's do, so it probably exaggerates differences between layers. The slab's free faces can set its gap. The melt's height is fixed by an assumed volume for each oxide, which the added thickness mostly repeats.", "note": "This is one small glass. Its step scatters from glass to glass by 0.6 to 1.2 V, depending on the layer, so only the mean of many is a prediction. A state's shares are as the DFT code divides it among the atoms, and another division would give other shares.", "zero_of_the_shifts": "The blank only adds HfO₂ to HfO₂, which should shift nothing, yet its vacuum step lies 0.21 ± 0.05 V from that of the stack with no layer, for an unknown cause. So the zero of these shifts is unsure by about that much, and those from the blank were mostly more negative than the measured ones. This layer's mean shift is negative from the blank and positive from the stack with no layer, so the calculation doesn't show which way it moves a threshold.", "threshold_shift_of_all_cells_V": {"mean": -0.14, "standard_error": 0.072, "cells": 121, "mean_from_the_stack_with_no_layer": 0.063}, "r2SCAN": {"vacuum_step_hafnia_less_silica_eV": -1.054, "slab_gap_eV": 1.961, "highest_filled_state_shares": {"O": 0.95, "Si": 0.0, "Hf": 0.05, "V": 0.0, "Ge": 0.0}, "lowest_empty_state_shares": {"O": 0.23, "Si": 0.0, "Hf": 0.04, "V": 0.73, "Ge": 0.0}, "threshold_shift_V": -0.84, "largest_force_left_eV_per_angstrom": 0.086, "dopants": {"Ge": {"effective_coordination_number": 3.98, "oxygen_bond_angstrom": 1.762, "share_of_its_oxygens_on_Si": 0.29, "share_of_its_oxygens_on_Hf": 0.57}, "V": {"effective_coordination_number": 3.99, "oxygen_bond_angstrom": 1.726, "share_of_its_oxygens_on_Si": 0.22, "share_of_its_oxygens_on_Hf": 0.78}}, "Si_O_Si_bridges": 45, "oxygens_on_one_Si": 6, "O_O_bonds": 0}, "structure_from_the_learned_potentials": {"cell_angstrom": [10.5, 10.5, 28.0], "elements": "O O O Si O Si O Si O O O Si Si O Si O Si O O Si O O O Si Si O O O Si Si O Si O Si O Si O Si O Si O O Si O Si O O O O Si O O O O O O O O O O Si O Si O Si O O O O O Si O O O O O Hf O Hf Hf Hf Hf O O O O Hf O O Hf O O Hf O O Hf O O Hf O O O Hf O O O O Hf O Hf Hf O O O Hf O Hf O Hf O Hf O O Hf O O O O O O O O O O Hf Hf O Hf O Hf O O Hf O O O O O O V O O Ge V O Ge O", "tags": "0001011001011100000101101101110001101010100110110100101011000011010100011111211122112121222222122211211121212212221112121112222121121121221221121111111111111", "positions_angstrom": [[5.747, 2.725, 7.663], [1.735, 3.892, 5.695], [0.318, 4.396, 7.841], [6.218, 3.029, 9.151], [6.294, 5.914, 7.524], [3.73, 4.348, 10.782], [2.204, 4.435, 10.058], [0.259, 4.372, 6.214], [9.318, 0.576, 5.433], [7.269, 5.466, 11.906], [5.131, 6.697, 5.428], [10.405, 8.55, 11.785], [0.734, 5.0, 9.367], [10.146, 2.235, 12.597], [8.843, 1.992, 6.093], [10.344, 5.91, 5.811], [7.461, 5.685, 8.626], [9.013, 8.357, 6.073], [1.593, 8.544, 7.797], [6.743, 8.228, 10.464], [6.5, 4.325, 5.473], [5.524, 8.864, 9.683], [9.934, 10.033, 12.252], [5.953, 2.95, 6.074], [1.486, 8.051, 9.314], [6.195, 7.779, 11.945], [3.918, 0.04, 8.66], [9.891, 5.073, 10.408], [8.946, 5.69, 11.703], [4.124, 8.943, 8.978], [9.634, 3.344, 5.603], [9.035, 6.769, 6.275], [1.346, 0.962, 8.466], [10.061, 3.521, 13.606], [9.531, 3.302, 15.101], [6.416, 5.857, 5.894], [0.347, 8.71, 10.231], [2.049, 9.017, 6.315], [6.679, 1.615, 9.77], [10.226, 0.905, 8.496], [7.265, 6.842, 9.774], [4.352, 7.884, 7.766], [3.193, 3.701, 6.423], [1.174, 6.508, 9.135], [5.822, 6.204, 12.264], [0.735, 9.336, 5.457], [2.94, 8.395, 9.942], [4.562, 5.689, 11.318], [9.304, 1.963, 7.662], [6.926, 0.514, 10.936], [8.743, 6.346, 7.848], [9.842, 10.011, 7.77], [9.357, 4.813, 12.972], [4.4, 3.028, 5.51], [7.676, 9.569, 10.516], [3.531, 5.275, 6.904], [4.892, 3.634, 9.881], [3.509, 3.463, 12.131], [7.236, 1.981, 5.758], [2.794, 10.474, 6.422], [9.833, 9.723, 6.169], [7.792, 6.409, 5.32], [9.566, 1.022, 11.696], [7.982, 1.214, 11.94], [3.943, 6.858, 6.53], [9.884, 1.113, 10.09], [7.516, 4.09, 8.943], [9.33, 7.288, 11.857], [2.828, 7.73, 5.717], [3.059, 2.506, 7.545], [2.815, 0.906, 7.775], [5.657, 0.17, 11.823], [0.153, 9.952, 17.598], [6.547, 9.749, 15.394], [0.933, 7.435, 17.245], [1.998, 9.628, 15.377], [0.637, 5.494, 22.25], [3.08, 3.365, 15.132], [9.611, 8.231, 16.788], [0.674, 1.283, 18.483], [2.388, 8.159, 21.145], [7.636, 5.495, 22.25], [2.45, 6.877, 14.773], [4.21, 2.321, 17.072], [7.637, 6.747, 20.666], [5.815, 7.761, 18.927], [9.386, 8.158, 21.148], [5.677, 2.724, 19.016], [7.634, 4.023, 20.862], [5.883, 2.907, 21.152], [0.635, 9.273, 20.862], [9.384, 4.347, 22.677], [7.637, 0.242, 22.256], [7.634, 1.496, 20.674], [4.233, 8.735, 13.924], [0.636, 0.242, 22.256], [5.89, 9.595, 22.677], [2.386, 4.345, 22.68], [9.206, 3.98, 16.999], [9.602, 2.468, 18.304], [7.639, 9.276, 20.859], [4.584, 7.48, 16.52], [7.741, 6.605, 18.57], [2.414, 5.373, 18.734], [5.881, 1.539, 22.628], [8.916, 6.17, 16.83], [2.384, 6.787, 22.618], [0.438, 6.04, 18.652], [5.886, 6.79, 22.62], [4.135, 5.495, 22.248], [4.222, 1.044, 18.645], [4.132, 4.021, 20.86], [9.384, 9.594, 22.68], [9.387, 1.537, 22.628], [3.071, 1.071, 15.533], [9.481, 7.687, 19.011], [5.567, 10.131, 13.738], [2.383, 1.535, 22.631], [2.095, 9.158, 17.512], [5.883, 4.349, 22.674], [4.183, 6.457, 18.514], [4.243, 4.84, 17.103], [2.843, 7.969, 18.922], [2.384, 2.904, 21.155], [0.636, 6.746, 20.665], [4.136, 6.747, 20.665], [2.388, 9.593, 22.675], [9.175, 5.028, 18.95], [9.388, 6.788, 22.622], [4.655, 1.159, 14.405], [10.188, 8.214, 14.911], [0.636, 1.495, 20.673], [0.649, 4.563, 17.119], [2.366, 0.09, 18.91], [9.384, 2.907, 21.154], [2.488, 3.759, 17.311], [4.133, 1.496, 20.673], [5.889, 8.159, 21.146], [1.565, 1.861, 16.746], [4.138, 0.242, 22.255], [4.14, 9.275, 20.862], [5.859, 0.022, 18.548], [5.863, 9.154, 17.164], [0.636, 4.022, 20.863], [1.236, 8.221, 12.664], [3.878, 10.191, 16.923], [6.069, 5.256, 18.606], [2.307, 2.686, 19.028], [2.093, 1.507, 13.685], [5.664, 3.782, 17.665], [5.275, 6.152, 13.834], [7.674, 8.302, 17.303], [1.362, 8.262, 14.407], [2.524, 3.107, 13.556], [1.122, 4.071, 13.546], [4.183, 7.221, 14.77], [7.068, 3.659, 16.778]]}, "structure_after_r2SCAN": {"cell_angstrom": [10.5, 10.5, 28.0], "elements": "O O O Si O Si O Si O O O Si Si O Si O Si O O Si O O O Si Si O O O Si Si O Si O Si O Si O Si O Si O O Si O Si O O O O Si O O O O O O O O O O Si O Si O Si O O O O O Si O O O O O Hf O Hf Hf Hf Hf O O O O Hf O O Hf O O Hf O O Hf O O Hf O O O Hf O O O O Hf O Hf Hf O O O Hf O Hf O Hf O Hf O O Hf O O O O O O O O O O Hf Hf O Hf O Hf O O Hf O O O O O O V O O Ge V O Ge O", "tags": "0001011001011100000101101101110001101010100110110100101011000011010100011111211122112121222222122211211121212212221112121112222121121121221221121111111111111", "positions_angstrom": [[5.747, 2.725, 7.663], [1.735, 3.892, 5.695], [0.318, 4.396, 7.841], [6.286, 2.98, 9.138], [6.294, 5.914, 7.524], [3.853, 4.272, 10.778], [2.338, 4.368, 10.052], [0.259, 4.372, 6.214], [9.318, 0.576, 5.433], [7.512, 5.294, 11.807], [5.131, 6.697, 5.428], [10.534, 8.348, 11.756], [0.872, 4.931, 9.345], [10.386, 1.982, 12.488], [8.843, 1.992, 6.093], [10.344, 5.91, 5.811], [7.461, 5.685, 8.626], [9.013, 8.357, 6.073], [1.593, 8.544, 7.797], [6.793, 8.198, 10.425], [6.5, 4.325, 5.473], [5.509, 8.775, 9.722], [10.018, 9.809, 12.242], [5.953, 2.95, 6.074], [1.527, 7.984, 9.286], [6.41, 7.67, 11.954], [3.918, 0.04, 8.66], [10.078, 4.946, 10.402], [9.18, 5.475, 11.727], [4.133, 8.941, 8.985], [9.634, 3.344, 5.603], [9.035, 6.769, 6.275], [1.346, 0.962, 8.466], [10.314, 3.211, 13.55], [9.815, 2.813, 15.0], [6.416, 5.857, 5.894], [0.321, 8.539, 10.174], [2.049, 9.017, 6.315], [6.806, 1.586, 9.761], [10.226, 0.905, 8.496], [7.264, 6.798, 9.775], [4.352, 7.884, 7.766], [3.193, 3.701, 6.423], [1.342, 6.424, 9.076], [6.08, 6.029, 12.165], [0.735, 9.336, 5.457], [2.943, 8.404, 9.942], [4.758, 5.603, 11.259], [9.304, 1.963, 7.662], [7.026, 0.445, 10.895], [8.743, 6.346, 7.848], [9.842, 10.011, 7.77], [9.604, 4.531, 12.95], [4.4, 3.028, 5.51], [7.756, 9.506, 10.394], [3.531, 5.275, 6.904], [4.963, 3.526, 9.873], [3.689, 3.354, 12.106], [7.236, 1.981, 5.758], [2.794, 10.474, 6.422], [9.833, 9.723, 6.169], [7.792, 6.409, 5.32], [9.669, 0.799, 11.679], [8.094, 1.037, 11.962], [3.943, 6.858, 6.53], [9.893, 0.977, 10.077], [7.516, 4.09, 8.943], [9.503, 7.073, 11.914], [2.828, 7.73, 5.717], [3.059, 2.506, 7.545], [2.815, 0.906, 7.775], [5.772, -0.008, 11.739], [0.668, 9.258, 17.45], [6.956, 9.06, 15.168], [1.423, 6.747, 17.014], [2.343, 9.076, 15.217], [1.191, 4.719, 22.062], [3.479, 2.846, 15.004], [10.089, 7.584, 16.661], [1.199, 0.564, 18.329], [2.942, 7.383, 20.958], [8.19, 4.719, 22.062], [2.765, 6.384, 14.42], [4.705, 1.693, 16.87], [8.192, 5.972, 20.479], [6.314, 7.05, 18.725], [9.94, 7.382, 20.961], [6.191, 2.011, 18.82], [8.189, 3.248, 20.675], [6.438, 2.132, 20.964], [1.19, 8.498, 20.675], [9.939, 3.571, 22.49], [8.192, -0.533, 22.068], [8.188, 0.721, 20.487], [4.492, 8.354, 13.829], [1.191, -0.534, 22.069], [6.445, 8.82, 22.49], [2.941, 3.569, 22.492], [9.689, 3.304, 16.959], [10.136, 1.782, 18.275], [8.193, 8.5, 20.671], [4.836, 6.923, 16.372], [8.235, 5.915, 18.394], [2.928, 4.653, 18.578], [6.436, 0.764, 22.441], [9.405, 5.467, 16.694], [2.939, 6.012, 22.43], [0.97, 5.368, 18.455], [6.44, 6.014, 22.432], [4.689, 4.719, 22.06], [4.704, 0.37, 18.43], [4.687, 3.246, 20.672], [9.938, 8.818, 22.493], [9.942, 0.762, 22.441], [3.471, 0.437, 15.302], [10.004, 6.999, 18.825], [5.97, 9.587, 13.554], [2.938, 0.759, 22.443], [2.624, 8.45, 17.34], [6.438, 3.574, 22.486], [4.691, 5.742, 18.352], [4.759, 4.186, 16.926], [3.306, 7.225, 18.766], [2.938, 2.129, 20.967], [1.19, 5.971, 20.477], [4.691, 5.972, 20.477], [2.943, 8.817, 22.488], [9.703, 4.365, 18.809], [9.943, 6.012, 22.434], [5.12, 0.605, 14.319], [10.542, 7.636, 14.748], [1.19, 0.719, 20.485], [1.14, 3.856, 16.977], [2.885, -0.644, 18.739], [9.938, 2.131, 20.966], [2.998, 3.088, 17.172], [4.688, 0.72, 20.485], [6.443, 7.383, 20.958], [2.051, 1.201, 16.586], [4.693, -0.534, 22.068], [4.695, 8.499, 20.674], [6.349, -0.657, 18.31], [6.334, 8.474, 16.957], [1.19, 3.246, 20.675], [1.457, 8.021, 12.475], [4.328, 9.564, 16.707], [6.594, 4.546, 18.413], [2.881, 1.933, 18.85], [2.472, 1.064, 13.483], [6.155, 3.062, 17.469], [5.648, 5.832, 13.733], [8.142, 7.612, 17.111], [1.679, 7.791, 14.192], [2.794, 2.705, 13.483], [1.391, 3.678, 13.599], [4.461, 6.802, 14.615], [7.564, 2.91, 16.618]]}, "run_times": ["melt and quench of 2 cells with the learned potential PET-MAD, 64 runs (157 atoms): 1,964 to 4,456 s each on 4 vCPUs (AMD EPYC, Intel Xeon).", "r²SCAN relaxation, 128 runs (157 atoms): 90 to 927 s each on 16 vCPUs (AMD EPYC, Intel Xeon).", "HSE06 single point, 4 runs (157 atoms): 409 to 701 s each on 16 vCPUs (AMD EPYC)."]}